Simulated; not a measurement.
{"material": "Pm-3m TiIr₃(110) on I4/mmm WSi₂(001)", "family": "joints between two conductors", "design": {"substrate": "WSi2", "film": "TiIr3", "fit": 1}, "method": "One abrupt interface between two stoichiometric slabs in vacuum, at 0 K, with the film strained to the substrate. Indices are on the axes of each space group's standard setting. Each crystal was relaxed beforehand in r²SCAN+rVV10 in VASP. The learned potential PET-MAD ranked its faces and endings, and with D3 chose the arrangement, and but for magnetic metals and some other magnets set the film's thinning and inner displacements and each slab's far face, which DFT holds as they are. r²SCAN+rVV10 in our DFT code (PAW, 480 eV, dipole correction) relaxed up to 6 Å on each side of the interface, and the same atoms of each slab alone, for up to three pairs of endings. The values are those of the pair with the highest work of separation less the cost of its two cuts, which is the potential's less what the bare slabs gain in DFT.", "check_against_measurements": {"summary": "The works were compared with published values for 30 pairs. The 6 pairs of solid elements, whose values rest on estimated surface energies, were 0.27 J/m² off (root mean square), but the 24 of a metal on a carbide, nitride or boride, mostly measured as liquid drops and then raised by 28% (the median by which the solid metals' calculated surface energies exceed their liquids' measured surface tensions), were 1.3 J/m² too high on average, and their differences hardly beat predicting none (1.15 against 1.26 J/m²). The work functions of 41 faces, nearly all of elements, were 0.31 eV off, and 0.11 eV too low on average. Works between other compounds, and the distance, are unchecked. About a fifth of the library was added after this comparison: most of its magnets, ordered alloys and semimetals, every crystal of over 24 atoms, and those with Pr, Nd or a noble gas.", "properties": {"work of separation": {"bar": "missed, with an error in a change of 1.18 J/m², against a bar of 0.45 and 1.44 for predicting no change", "least_change_taken_as_resolved": "1.45 J/m²"}, "contact potential": {"bar": "missed, with an error in a change of 0.41 eV, against a bar of 0.30 and 0.82 for predicting no change", "least_change_taken_as_resolved": "0.45 eV"}}}, "warnings": ["Nothing tests how far the two crystals would react in time, or whether this interface could be grown. Other faces, endings or oxygen contents can give very different values."], "caution": "Some of these results are doubtful; see the notes after them.", "substrate": {"formula": "WSi2", "space_group": "I4/mmm", "lattice_lengths_A": [3.204, 3.204, 7.795], "face": "(001)", "cells_in_the_ending": 1, "outer_planes_before_relaxing": "Si, W at 1.3 Å, Si at 2.6 Å", "on_the_relaxed_bare_face": "each element's outermost atom lies at a depth of 0.0 Å for Si and 1.2 Å for W", "bare_work_function_eV": 4.6}, "film": {"formula": "TiIr3", "space_group": "Pm-3m", "lattice_lengths_A": [3.841, 3.841, 3.841], "face": "(110)", "cells_in_the_ending": 1, "outer_planes_before_relaxing": "Ir₂, TiIr at 1.4 Å, Ir₂ at 2.7 Å", "on_the_relaxed_bare_face": "each element's outermost atom lies at a depth of 0.0 Å for Ir and 1.3 Å for Ti", "note": "The lattice lengths are the unstrained crystal's, and the bare levels the strained film's.", "bare_work_function_eV": 4.79}, "fit": "3 cells of TiIr₃(110) on 6 of WSi₂(001), with [1-11] along [100], in 61.6 Å² and 114 atoms; the film is strained by +2.2% and −3.7% in the plane and +0.5% along its normal", "values": {"work_of_separation_J_per_m2": 5.66, "shortest_distance_across_A": 2.19, "contact_potential_eV": 0.19}, "standard_errors": {}, "definitions": {"work_of_separation_J_per_m2": "The energy to part the interface into two relaxed slabs, with the film still strained.", "shortest_distance_across_A": "The shortest distance between an atom of the substrate and one of the film.", "contact_potential_eV": "The film's work function less the substrate's, on the bare faces that join."}, "search": ["the learned potential PET-MAD, with D3's dispersion, relaxed 32 placings of 2 pairs of endings, and has a work of separation of 5.57 J/m² for this one", "WSi₂ ends, before relaxing and in one cell of its face, in Si, W at 1.3 Å, Si at 2.6 Å", "TiIr₃ ends, before relaxing and in one cell of its face, in Ir₂, TiIr at 1.4 Å, Ir₂ at 2.7 Å"], "other_endings": ["in the same DFT with TiIr₃ ending in TiIr, Ir₂ at 1.4 Å, TiIr at 2.7 Å, which ranks 1.53 J/m² behind: contact potential −0.25 eV and work of separation 4.13 J/m², with a bare work function of 4.35 eV for TiIr₃ and Ir–Si nearest across (its joined cell's furthest atom, of Si, moved 1.27 Å; less sure, for a rearranged joined cell)"], "bonding": "shortest distance across 2.19 Å (Ir–Si, the film's atom first); contacts within 1.17 times their covalent radii and 0.7 Å of both atoms' shortest: Ir–Si 35.7 per nm² at 2.19–2.87 Å, Ir–W 4.9 per nm² at 2.63–2.93 Å, Ti–Si 3.2 per nm² at 2.97–3.11 Å", "structure": {"cell_A": [[6.407, 0.0, 0.0], [0.0, 9.611, 0.0], [0.0, 0.0, 38.4]], "symbols": "Si W Si Si W Si Si W Si Si W Si Si W Si Si W Si Si W Si Si W Si Si W Si Si W Si Si W Si Si W Si Si W Si Si W Si Si W Si Si W Si Si W Si Si W Si Ti Ir Ir Ir Ti Ir Ir Ir Ti Ir Ir Ir Ti Ir Ir Ir Ti Ir Ir Ir Ti Ir Ir Ir Ti Ir Ir Ir Ti Ir Ir Ir Ti Ir Ir Ir Ti Ir Ir Ir Ti Ir Ir Ir Ti Ir Ir Ir Ti Ir Ir Ir Ti Ir Ir Ir Ti Ir Ir Ir", "substrate_atoms": 54, "positions_from_the_learned_potential_A": [[1.61, 1.6, 7.21], [0.0, 9.61, 8.49], [1.61, 1.6, 9.74], [0.0, 9.61, 11.04], [1.6, 1.6, 12.33], [0.0, 9.61, 13.64], [1.6, 1.6, 14.94], [6.37, 0.07, 16.19], [1.46, 1.64, 17.6], [1.61, 4.8, 7.21], [0.0, 3.2, 8.49], [1.61, 4.8, 9.74], [0.0, 3.2, 11.04], [1.6, 4.81, 12.33], [0.0, 3.21, 13.63], [1.66, 4.82, 14.93], [0.04, 3.26, 16.16], [1.98, 4.69, 17.39], [1.61, 8.01, 7.21], [0.0, 6.41, 8.49], [1.61, 8.01, 9.74], [0.0, 6.41, 11.04], [1.6, 8.01, 12.33], [6.41, 6.41, 13.63], [1.54, 7.98, 15.06], [6.35, 6.33, 16.19], [1.12, 7.08, 18.12], [4.81, 1.6, 7.21], [3.21, 9.61, 8.49], [4.81, 1.6, 9.74], [3.2, 9.61, 11.04], [4.81, 1.6, 12.33], [3.19, 9.6, 13.63], [4.81, 1.56, 14.97], [3.14, 9.57, 16.16], [3.72, 0.84, 18.36], [4.81, 4.8, 7.21], [3.21, 3.2, 8.49], [4.81, 4.8, 9.74], [3.2, 3.2, 11.04], [4.81, 4.81, 12.33], [3.21, 3.19, 13.61], [4.77, 4.78, 14.97], [3.25, 3.12, 16.11], [4.64, 4.38, 17.8], [4.81, 8.01, 7.21], [3.21, 6.41, 8.49], [4.81, 8.01, 9.74], [3.2, 6.41, 11.04], [4.81, 8.01, 12.33], [3.21, 6.43, 13.66], [4.83, 8.03, 14.98], [3.23, 6.46, 16.28], [5.01, 8.25, 17.62], [4.91, 8.73, 31.13], [2.78, 0.72, 31.19], [0.65, 9.54, 29.98], [4.9, 1.52, 29.98], [2.78, 0.72, 28.56], [4.92, 8.73, 28.59], [4.92, 1.52, 27.22], [0.64, 9.53, 27.22], [4.91, 8.73, 25.86], [2.78, 0.72, 25.86], [0.64, 9.53, 24.49], [4.91, 1.52, 24.49], [2.77, 0.72, 23.18], [4.91, 8.72, 23.14], [4.88, 1.55, 21.8], [0.63, 9.52, 21.76], [4.92, 8.78, 20.55], [2.73, 0.74, 20.5], [0.52, 9.45, 18.96], [5.54, 2.18, 18.44], [0.64, 2.33, 31.13], [4.91, 3.93, 31.19], [2.79, 3.13, 29.98], [0.63, 4.72, 29.98], [4.91, 3.93, 28.56], [0.64, 2.32, 28.59], [0.65, 4.73, 27.22], [2.77, 3.12, 27.22], [0.64, 2.32, 25.86], [4.91, 3.93, 25.86], [2.78, 3.13, 24.49], [0.64, 4.73, 24.49], [4.91, 3.95, 23.14], [0.64, 2.33, 23.15], [0.64, 4.74, 21.77], [2.76, 3.12, 21.76], [0.63, 2.33, 20.5], [4.88, 3.94, 20.5], [2.85, 3.05, 19.03], [0.53, 4.7, 19.03], [2.78, 5.53, 31.13], [0.64, 7.13, 31.19], [4.92, 6.33, 29.98], [2.77, 7.92, 29.98], [0.64, 7.13, 28.56], [2.78, 5.53, 28.59], [2.78, 7.93, 27.22], [4.91, 6.33, 27.22], [2.78, 5.53, 25.86], [0.64, 7.13, 25.86], [4.91, 6.33, 24.49], [2.78, 7.93, 24.49], [0.64, 7.12, 23.16], [2.78, 5.54, 23.11], [2.76, 7.93, 21.75], [4.91, 6.35, 21.71], [2.76, 5.55, 20.41], [0.65, 7.13, 20.41], [4.86, 6.33, 18.94], [2.95, 8.22, 18.87]], "relaxed_positions_A": [[1.61, 1.6, 7.21], [0.0, 9.61, 8.49], [1.61, 1.6, 9.74], [0.0, 9.61, 11.04], [1.6, 1.6, 12.33], [0.01, 9.61, 13.65], [1.6, 1.6, 14.95], [6.37, 0.08, 16.22], [1.5, 1.66, 17.61], [1.61, 4.8, 7.21], [0.0, 3.2, 8.49], [1.61, 4.8, 9.74], [0.0, 3.2, 11.04], [1.6, 4.81, 12.33], [0.0, 3.2, 13.64], [1.68, 4.84, 14.95], [0.03, 3.27, 16.21], [2.01, 4.73, 17.45], [1.61, 8.01, 7.21], [0.0, 6.41, 8.49], [1.61, 8.01, 9.74], [0.0, 6.41, 11.04], [1.6, 8.01, 12.33], [6.41, 6.42, 13.64], [1.54, 8.0, 15.07], [6.36, 6.32, 16.21], [1.08, 7.13, 18.15], [4.81, 1.6, 7.21], [3.21, 9.61, 8.49], [4.81, 1.6, 9.74], [3.2, 9.61, 11.04], [4.81, 1.6, 12.33], [3.19, 9.6, 13.64], [4.8, 1.56, 14.98], [3.16, 9.56, 16.19], [3.75, 0.83, 18.38], [4.81, 4.8, 7.21], [3.21, 3.2, 8.49], [4.81, 4.8, 9.74], [3.2, 3.2, 11.04], [4.81, 4.81, 12.33], [3.21, 3.18, 13.62], [4.77, 4.76, 14.98], [3.23, 3.12, 16.15], [4.63, 4.41, 17.82], [4.81, 8.01, 7.21], [3.21, 6.41, 8.49], [4.81, 8.01, 9.74], [3.2, 6.41, 11.04], [4.81, 8.01, 12.33], [3.21, 6.44, 13.66], [4.84, 8.04, 14.99], [3.25, 6.47, 16.3], [5.01, 8.24, 17.65], [4.92, 8.75, 31.17], [2.79, 0.74, 31.23], [0.66, 9.55, 30.02], [4.92, 1.53, 30.02], [2.79, 0.74, 28.6], [4.93, 8.75, 28.63], [4.93, 1.54, 27.26], [0.65, 9.55, 27.26], [4.93, 8.75, 25.9], [2.79, 0.74, 25.9], [0.65, 9.55, 24.53], [4.93, 1.54, 24.53], [2.78, 0.73, 23.21], [4.93, 8.74, 23.17], [4.9, 1.56, 21.84], [0.64, 9.54, 21.78], [4.95, 8.78, 20.56], [2.76, 0.75, 20.53], [0.53, 9.49, 18.96], [5.55, 2.2, 18.44], [0.65, 2.34, 31.17], [4.93, 3.94, 31.23], [2.8, 3.14, 30.02], [0.65, 4.74, 30.02], [4.92, 3.94, 28.6], [0.66, 2.34, 28.63], [0.66, 4.74, 27.26], [2.79, 3.14, 27.26], [0.65, 2.34, 25.9], [4.93, 3.94, 25.9], [2.79, 3.14, 24.53], [0.66, 4.74, 24.53], [4.93, 3.96, 23.19], [0.65, 2.35, 23.18], [0.66, 4.74, 21.79], [2.78, 3.13, 21.79], [0.66, 2.34, 20.53], [4.9, 3.94, 20.53], [2.88, 3.07, 19.05], [0.53, 4.74, 19.06], [2.79, 5.54, 31.17], [0.65, 7.14, 31.23], [4.94, 6.35, 30.02], [2.78, 7.94, 30.02], [0.65, 7.15, 28.6], [2.79, 5.54, 28.63], [2.79, 7.95, 27.26], [4.92, 6.34, 27.26], [2.79, 5.54, 25.9], [0.66, 7.15, 25.9], [4.93, 6.34, 24.53], [2.79, 7.94, 24.53], [0.65, 7.13, 23.2], [2.79, 5.55, 23.16], [2.78, 7.94, 21.79], [4.91, 6.37, 21.76], [2.78, 5.55, 20.47], [0.66, 7.15, 20.44], [4.86, 6.35, 18.98], [2.95, 8.23, 18.88]], "largest_force_eV_per_A": 0.021}, "notes_on_the_results": {"warnings": ["The joined cell has rearranged, moving an atom of Si in WSi₂ by 1.6 Å, and another search could end elsewhere."]}, "run_times": ["structure search with the learned potential PET-MAD and D3 (114 atoms): 263 s on 16 vCPUs (AMD EPYC).", "r²SCAN+rVV10 relaxation of a slab in our DFT code, 6 runs (54 to 114 atoms): 60 to 1,435 s each on 16 vCPUs (Intel Xeon).", "r²SCAN+rVV10 single point of a slab in our DFT code, 5 runs (54 to 114 atoms): 57 to 313 s each on 16 vCPUs (AMD EPYC, Intel Xeon)."]}